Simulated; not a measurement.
{"formula": "RbNi(SeO4)2", "space_group": "R-3", "property": "band gap", "method": {"name": "HSE06, without phonons or spin–orbit coupling", "program": "dft", "known_error": "In our tests on 44 magnetic insulators of 3d metals, HSE06 missed the measured gap, mostly an edge of absorption, by 0.7 eV on average, and was usually too wide."}, "notes": ["Whether the gap is direct is judged in the zone of the magnetic cell, which is twice as large as the crystal's primitive cell and folds its bands.", "The remaining notes are on the crystal's structure and ground state.", "r²SCAN+U can choose the wrong magnetic order, or give one to a crystal that really has none."], "caution": "The crystal's structure or ground state is in some doubt; see the notes after the results.", "structure": {"cell": {"a": 4.875, "c": 25.963}, "sites": [["Rb", "3a", 0, 0, 0], ["Ni", "3b", 0, 0, 0.5], ["Se", "6c", 0, 0, 0.2311], ["O", "6c", 0, 0, 0.2935], ["O", "18f", 0.002, 0.3545, 0.1217]], "relaxed_in": "r²SCAN+U (U = 2.4 eV on Ni)", "starting_structure": "a calculated one from the Alexandria database"}, "values": {"band_gap_eV": 2.26, "gap_type": "indirect", "least_direct_gap_eV": 2.33, "sizes_of_the_largest_moments_within_atomic_spheres_μB": {"Ni": 0.95}}, "ground_state": {"method": "r²SCAN+U", "program": "dft", "energy_above_hull_meV_per_atom": 60, "band_gap_eV": 0.81, "magnetic_order": "antiferromagnetic", "kind_of_order_is_decided_in_this_method": false}, "notes_on_the_results": {"notes": ["The remaining notes are on the crystal's structure and ground state.", "The magnetic order is undecided, since the lowest states are too close to rank with confidence.", "A distortion to a lower symmetry strains the crystal by up to 2.5% and shifts atoms by up to 0.08 Å, which is averaged out in the structure that is given."]}, "run_times": {"this_property": ["HSE06 single point with band energies (24 atoms, 30 k-points, bands at 10 k-points, spin-polarised): 3.1 min on 16 vCPUs (Intel Xeon)."]}}